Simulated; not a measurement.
{"formula": "Ni4B3", "space_group": "Pnma", "property": "relaxed structure and ground state", "method": {"name": "B3LYP", "program": "dft", "in_general": "The crystal is relaxed with density functional theory in a plane-wave PAW code, using B3LYP, a hybrid functional that was fitted to molecules, with a fifth of exact exchange, with spin. DFT starts from a learned potential's guess (PET-MAD or PET-OMat) where that lies near the starting structure, and from the starting structure too where the guess goes far. A few collinear magnetic orders are tried wherever a moment survives, and the relaxation keeps the starting symmetry unless such an order lowers it. All this is at 0 K, for perfectly ordered crystals, without zero-point energy, spin–orbit coupling, a Hubbard U or long-range dispersion forces. Here r²SCAN relaxes each crystal first and searches its magnetic orders. B3LYP then relaxes it again on a coarser k-mesh, and its energy is corrected to the usual mesh by the change that r²SCAN shows between the two. In HSE06, where we tested it, that leaves an error of about 2 meV per atom in an insulator, and up to 20 in a metal. Where both functionals give a crystal no moments and a gap of over 0.15 eV, and r²SCAN shows that the coarser mesh displaces its structure, that is corrected in the same way.", "caveats": ["Elemental Ni's magnetic order and energy are in doubt, since its d orbitals have several states. In our tests in HSE06, a ferromagnet of lower symmetry lay 0.05 eV per atom below the cubic one that was compared."]}, "notes": ["B3LYP began from r²SCAN's result, and ran on a coarser k-mesh. Its energy is corrected to the usual mesh by the change that r²SCAN shows between the two, which in a metal leaves it uncertain by 5 to 20 meV per atom.", "Elemental Ni's magnetic order and energy are in doubt, since its d orbitals have several states. In our tests in HSE06, a ferromagnet of lower symmetry lay 0.05 eV per atom below the cubic one that was compared."], "structure": {"cell": {"a": 12.027, "b": 2.982, "c": 6.606}, "sites": [["Ni", "4c", 0.0481, 0.25, 0.2532], ["Ni", "4c", 0.1243, 0.25, 0.6755], ["Ni", "4c", 0.3005, 0.25, 0.8856], ["Ni", "4c", 0.3523, 0.25, 0.4969], ["B", "4c", 0.0256, 0.25, 0.9405], ["B", "4c", 0.244, 0.25, 0.191], ["B", "4c", 0.4619, 0.25, 0.9777]], "relaxed_in": "B3LYP", "starting_structure": "a measured one from the Crystallography Open Database", "before_relaxation": {"space_group": "Pnma", "cell": {"a": 11.954, "b": 2.982, "c": 6.568}, "sites": [["Ni", "4c", 0.0503, 0.25, 0.249], ["Ni", "4c", 0.1244, 0.25, 0.6675], ["Ni", "4c", 0.2998, 0.25, 0.8788], ["Ni", "4c", 0.3516, 0.25, 0.4912], ["B", "4c", 0.0315, 0.25, 0.9328], ["B", "4c", 0.2435, 0.25, 0.1792], ["B", "4c", 0.4644, 0.25, 0.9815]]}}, "values": {"volume_Å3_per_atom": 8.46, "density_g_per_cm3": 7.49, "formation_energy_eV_per_atom": -0.16, "band_gap_eV": 0.0, "magnetic_order": "none"}, "measured": ["Measured at an unlisted temperature: a = 11.954 Å, b = 2.982 Å and c = 6.568 Å (Acta Chemica Scandinavica, 1967; COD 1510943). The relaxed volume is 1.2% larger. In the measured cell, the relaxed fractional coordinates put every atom within 0.09 Å of its measured place. One B atom's 2 nearest B in the measured crystal lie at a mean of 1.89 Å, and in the relaxed one the same atoms lie at a mean of 1.79 Å. Either the calculation or the measurement may be at fault, since published coordinates are often much less sure than the cell."], "notes_on_the_results": {"notes": ["Relaxed Ni₄B₃: space group Pnma, 28 atoms in the primitive cell, 8.46 Å³ per atom, 7.49 g/cm³", "Neighbours: Ni1 has 7 B at 2.06 to 2.39 Å and 6 Ni (2 at 2.51, 2 at 2.55 and 2 at 2.60 Å). Ni2 has 6 B at 2.12 to 2.24 Å and 7 Ni at 2.53 to 2.61 Å. Ni3 has 4 B (1 at 2.03, 2 at 2.04 and 1 at 2.13 Å) and 8 Ni at 2.48 to 2.64 Å. Ni4 has 6 B at 2.12 to 2.40 Å and 7 Ni at 2.48 to 2.64 Å. B1 and B3 have 2 B at 1.77 to 1.79 Å (112 to 114° apart) and 7 Ni at 2.03 to 2.24 Å. B2 has 9 Ni at 2.04 to 2.40 Å.", "Formation energy: −0.160 eV per atom, from ferromagnetic fcc Ni (space group Fm-3m) and α-rhombohedral B (space group R-3m).", "Magnetism: no moments. No lower state with moments came from a search in r²SCAN, or from a start with high spins in B3LYP.", "r²SCAN had relaxed the crystal to 8.21 Å³ per atom.", "Band gap (B3LYP): none, so it is a metal."]}, "run_times": {"this_calculation": ["The learned potential PET-OMat, first guess at the structure, which DFT may not use (28 atoms): 8 s on 4 vCPUs (Intel Xeon).", "r²SCAN single point, 14 runs: from 16 s (28 atoms, 72 k-points) to 2.1 min (56 atoms, 80 k-points, spin-polarised, light settings) on 4 vCPUs, summing to 12 min.", "r²SCAN single point (28 atoms, 360 k-points): 11 s on 16 vCPUs (AMD EPYC).", "r²SCAN relaxation (28 atoms, 168 k-points, 6 steps): 75 s on 4 vCPUs (Intel Xeon 6975P-C).", "B3LYP single point, 3 runs (28 atoms, 72 k-points): from 2.8 min to 13 min (spin-polarised) on 32 vCPUs (AMD EPYC), summing to 28 min.", "B3LYP relaxation (28 atoms, 72 k-points, 6 steps): 10 min on 32 vCPUs (AMD EPYC).", "Together these used 22 vCPU-hours."]}}